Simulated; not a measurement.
{"formula": "Sr7Mn4O12", "space_group": "P2_1/c", "property": "surface energy and band edges", "of": {"face": "(0 1 0)", "terminations": ["Sr, with Sr at 0.10 Å, O at 0.21 Å, O at 0.75 Å, O at 0.99 Å, Sr at 1.45 Å and MnO at 1.57 Å beneath it as cut", "Sr, with O at 0.11 Å, O at 0.64 Å, O at 0.89 Å, SrMnO at 1.42 Å, SrMn at 1.62 Å, O at 2.11 Å, O at 2.24 Å, O at 2.38 Å, O at 2.51 Å, SrMn at 3.00 Å and MnO at 3.16 Å beneath it as cut"]}, "method": {"name": "r²SCAN+U (U = 1.7 eV on Mn) on a slab", "program": "dft"}, "notes": ["The cut parts a slightly buckled plane of atoms, and a face that ends in the whole plane can have very different values.", "The cut breaks 25.8 Sr–O (2.48 to 2.88 Å) bonds per nm², for the two new faces together.", "The slab's two sides differ, so its energy and stress are their means, and any pair of numbers is in the order of the terminations.", "With a U, the d or f electrons at a face may have several states, and no other was sought.", "The slab is bare and stoichiometric. A learned potential (PET-OMat) chose its cut.", "The remaining notes are on the crystal's structure and ground state.", "In our tests on oxides, the gap in r²SCAN with a U missed measured ones by 0.5 eV on average, and was about as often too wide as too narrow.", "r²SCAN+U can choose the wrong magnetic order, or give one to a crystal that really has none."], "caution": "Some of these results are doubtful; see the notes after them.", "structure": {"cell": {"a": 6.957, "b": 9.649, "c": 10.038, "beta": 93.45}, "sites": [["Sr", "2a", 0, 0, 0], ["Sr", "4e", 0.1646, 0.1498, 0.2894], ["Sr", "4e", 0.3529, 0.0105, 0.6713], ["Sr", "4e", 0.5008, 0.6824, 0.4686], ["Mn", "4e", 0.07, 0.6581, 0.9344], ["Mn", "4e", 0.2631, 0.6753, 0.727], ["O", "4e", 0.0038, 0.6023, 0.738], ["O", "4e", 0.1723, 0.2293, 0.5299], ["O", "4e", 0.1792, 0.6664, 0.3295], ["O", "4e", 0.3245, 0.5772, 0.9272], ["O", "4e", 0.3362, 0.5223, 0.6239], ["O", "4e", 0.4925, 0.2429, 0.2875]], "relaxed_in": "r²SCAN+U (U = 1.7 eV on Mn)", "starting_structure": "a measured one from the Crystallography Open Database", "slab": {"atoms": 138, "thickness_A": 28.9, "surface_cell": {"a": 6.96, "b": 10.04, "gamma": 86.6}}}, "values": {"mean_surface_energy_J_per_m2": null, "ionisation_energy_eV": null, "electron_affinity_eV": null}, "ground_state": {"method": "r²SCAN+U", "program": "dft", "energy_above_hull_meV_per_atom": 31, "magnetic_order": "antiferromagnetic"}, "notes_on_the_results": {"notes": ["As cut, the slab has an electric field inside, from a polar cut or from charge that passes between its sides, and it wasn't relaxed. Another termination of this face needn't have one. Such a field tilts a slab's levels, and makes its energy depend on its thickness. So its figures are unreliable, and none is given as a value."], "on_the_method": {"known_error": "None applies, since it gives no value."}}, "run_times": {"this_property": ["The learned potential PET-OMat, first guess at the structure, which DFT may not use (46 atoms): 10 s on 4 vCPUs (Intel Xeon).", "The learned potential PET-OMat, screening and relaxations of candidate slabs, 4 runs: from 2.2 min (at most 96 atoms, 1 face) to 14 min (at most 200 atoms, 6 faces) on 16 vCPUs (AMD EPYC), summing to 26 min.", "r²SCAN+U single point, 21 runs (spin-polarised): from 28 s (46 atoms, 18 k-points) to 12 min (138 atoms, 15 k-points, cell with vacuum) on 16 vCPUs (AMD EPYC), summing to 99 min.", "r²SCAN+U single point, 4 runs (138 atoms, 48 k-points, spin-polarised, cell with vacuum): 23 to 49 min each on 32 vCPUs, summing to 2.1 h.", "r²SCAN+U relaxation in a fixed cell, 12 runs (spin-polarised): from 77 s (46 atoms, 18 k-points, 5 steps) to 23 min (92 atoms, 6 k-points, cell with vacuum, 29 steps) on 16 vCPUs (AMD EPYC), summing to 94 min.", "r²SCAN+U single point with band energies, 4 runs (spin-polarised): from 26 s (46 atoms, 12 k-points, bands at 1 k-point) to 19 min (138 atoms, 15 k-points, bands at 17 k-points, cell with vacuum) on 16 vCPUs (AMD EPYC), summing to 52 min.", "HSE06 single point with band energies (46 atoms, 12 k-points, bands at 2 k-points, spin-polarised): 1.9 min on 32 vCPUs (AMD EPYC).", "HSE06 single point (92 atoms, 2 k-points, spin-polarised, cell with vacuum): 73 min on 32 vCPUs (AMD EPYC).", "HSE06 single point, unfinished (92 atoms, 6 k-points, spin-polarised, cell with vacuum): 20 h on 32 vCPUs (AMD EPYC).", "Together these used 820 vCPU-hours.", "These runs were for 7 cuts of its faces together."]}}